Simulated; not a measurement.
{"formula": "La2Cu(SeO3)4", "space_group": "P2_1/c", "property": "vacancy", "of": {"defect": "Cu vacancy", "charge": 0}, "method": {"name": "r²SCAN supercell, relaxed in a fixed cell", "program": "dft", "known_error": "In 25 pure metals the vacancy's energy was 0.3 eV from the measured one on average and up to 1.1 eV off, and five vacancies other than O's in compounds with a gap were 0.2 to 1.1 eV too low; no alloy or metallic compound was checked, and of magnetic compounds only two oxides, whose O vacancies were 0.3 and 0.9 eV too high."}, "notes": ["Only the neutral defect was calculated, though in a crystal with a gap a charged one may cost less.", "The remaining notes are on the crystal's structure and ground state.", "r²SCAN can choose the wrong magnetic order, or give one to a crystal that really has none."], "caution": "The crystal's structure or ground state is in some doubt; see the notes after the results.", "structure": {"cell": {"a": 10.627, "b": 7.147, "c": 8.433, "beta": 110.67}, "sites": [["La", "4e", 0.4158, 0.1684, 0.2631], ["Cu", "2a", 0, 0, 0], ["Se", "4e", 0.1275, 0.171, 0.3711], ["Se", "4e", 0.311, 0.6805, 0.368], ["O", "4e", 0.056, 0.1129, 0.8303], ["O", "4e", 0.1433, 0.1281, 0.1768], ["O", "4e", 0.2934, 0.2168, 0.4696], ["O", "4e", 0.3471, 0.6152, 0.571], ["O", "4e", 0.3805, 0.5137, 0.2797], ["O", "4e", 0.4384, 0.6555, 0.9069]], "relaxed_in": "r²SCAN", "starting_structure": "a calculated one from the Materials Project"}, "values": {"formation_energy_with_its_atom_put_in_its_element_eV": null, "element_as": null, "change_of_net_moment_muB": null}, "ground_state": {"method": "r²SCAN", "program": "dft", "energy_above_hull_meV_per_atom": 0, "magnetic_order": "antiferromagnetic"}, "notes_on_the_results": {"notes": ["Its energy isn't settled. It changes the moments of atoms over 5.0 Å away by up to 0.7 μB, so the supercell has left the crystal's magnetic state. In a supercell of 76 atoms that repeats every 11.0 Å, the calculation gave 3.10 eV for the vacancy, against fcc Cu (space group Fm-3m). The cell's net moment changed by 1.00 μB. A lone vacancy's energy in this crystal may be very different, so nothing here counts as a value. A learned potential (PET-OMat) gave DFT its first guess. Three further starting structures for DFT had a new bond between two of the vacancy's anions. Those gave no clearly lower form.", "The remaining notes are on the crystal's structure and ground state.", "Without a U, the gap in r²SCAN of a compound with moments on an open d shell can be several times too narrow."]}, "run_times": {"this_property": ["The learned potential PET-OMat, relaxations of a supercell with a vacancy (75 atoms, 1 defect position): 4.1 min on 16 vCPUs (AMD EPYC).", "r²SCAN relaxation in a fixed cell, 6 runs (9 k-points, spin-polarised): from 42 s (76 atoms, 7 steps) to 4.9 min (75 atoms, 16 steps) on 16 vCPUs, summing to 13 min.", "r²SCAN single point, 4 runs (spin-polarised): from 10 s (38 atoms, 18 k-points) to 92 s (75 atoms, 9 k-points) on 16 vCPUs, summing to 2.9 min.", "Together these used 5.3 vCPU-hours.", "Its runs, timed or not, include those on the perfect crystal, but not any shared ones behind its element's energy."]}}